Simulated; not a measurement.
{"formula": "Na2Se2", "space_group": "P6_3/mmc", "property": "pair of antisites", "of": {"defect": "Na and Se on each other's sites", "charge": 0}, "method": {"name": "r²SCAN+rVV10 supercell, relaxed in a fixed cell", "program": "dft", "known_error": "It wasn't checked against measurement; in our tests larger cells changed it by up to 0.52 eV, and may change it by more where the two atoms aren't neighbours or leave their sites."}, "notes": ["Two nearby atoms of unlike elements, from among Na and Se, were exchanged in a supercell of 72 atoms that repeats every 10.7 Å, and all atoms were relaxed in the fixed cell.", "Only the neutral defect was calculated, though in a crystal with a gap a charged one may cost less.", "An element's sites are numbered in the order in which the structure lists them."], "caution": "The crystal's structure or ground state is in some doubt; see the notes after the results.", "values": {"energy_to_exchange_two_nearby_atoms_eV": 3.08}, "structure": {"cell": {"a": 4.626, "c": 10.668}, "sites": [["Na", "2a", 0, 0, 0], ["Na", "2c", "1/3", "2/3", 0.25], ["Se", "4f", "1/3", "2/3", 0.6354]], "relaxed_in": "r²SCAN+rVV10", "starting_structure": "a calculated one from the Materials Project"}, "ground_state": {"method": "r²SCAN+rVV10", "program": "dft", "energy_above_hull_meV_per_atom": 0, "magnetic_order": "none"}, "notes_on_the_results": {"notes": ["The cheapest pair that stays exchanged is Na1–Se (3.04 Å), whose exchange takes 3.08 eV.", "The mean distance to the atoms that were nearest to each site goes from 3.04 to 2.95 Å with Se on Na1's site (5 Se and 1 Na, which end at 2.41 to 3.52 Å) and from 2.44 to 2.77 Å with Na on Se's site (1 Se). Those atoms are each site's nearest before the swap, and needn't be so afterwards. The distances that shorten by 0.4 Å or more, to under 3.6 Å, are 2 Se–Se from 3.04 to 2.41 Å and 3 Na–Se from 3.93 to 3.01 Å. In all, 1 Na and 2 Se move by 0.6 to 0.9 Å.", "The crystal's gap in r²SCAN+rVV10 is 0.82 eV, and the swap leaves 2.0 empty states in it, about 0.5 eV above the valence band. Its filled levels lie up to about 0.2 eV above the valence band.", "A learned potential (PET-OMat) gave DFT its first guess, and found no other low minimum by pushing the atoms around this pair, leaving aside any in which it goes back. Na2–Se (2.94 Å) and Na2–Se (4.11 Å) don't count, since on relaxing one of the two atoms goes back to its own site. But the exchange of Na2–Se (2.94 Å) then leaves another defect, with an atom of Na 2.1 Å from the nearest Na site. That takes only about 2.0 eV, on the relaxation's k-points and with no further check, so the crystal may disorder more easily than its swap suggests. The relaxation kept any symmetry that the pair has, which may be all that stops its atoms from going back.", "The remaining notes are on the crystal's structure and ground state.", "Only estimates put some other structures of this formula higher, so one may still be lower. They rest partly on a stored DFT result in the DFT code's r²SCAN, shifted by a fit to the scale of the DFT code's r²SCAN+rVV10, and partly on a structure that a learned potential relaxed, and DFT didn't.", "At its size, the gap in r²SCAN+rVV10 is typically 20 to 40% too narrow, by our tests, and can be under half the real one."]}, "run_times": {"this_property": ["The learned potential PET-OMat, relaxations of a supercell with an antisite pair, 2 runs (72 atoms): 93 s (1 defect position) and 2.3 min (2 defect positions) on 16 vCPUs (AMD EPYC).", "r²SCAN+rVV10 relaxation in a fixed cell, 4 runs (72 atoms, 12 k-points): from 68 s (4 steps) to 2.6 min (28 steps) on 16 vCPUs (AMD EPYC), summing to 7.4 min.", "r²SCAN+rVV10 single point, 7 runs (72 atoms): from 70 s to 1.8 min (both of those: 12 k-points, spin-polarised) on 16 vCPUs (AMD EPYC), summing to 10 min.", "r²SCAN+rVV10 single point, 2 runs (8 atoms): 6 s (108 k-points) and 10 s (324 k-points) on 4 vCPUs (AMD EPYC).", "Together these used 5.7 vCPU-hours.", "Its runs, timed or not, include those on the perfect crystal."]}}